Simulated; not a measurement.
{"material": "monolayer PbI₂ on CoSi₂(111)", "family": "contacts to monolayer semiconductors", "design": {"channel": "PbI2", "contact": "CoSi2", "face": null}, "system": "monolayer PbI₂ on CoSi₂(111)", "channel": "PbI₂", "contact": "CoSi₂", "contact_structure": "fluorite", "contact_face": "(111)", "method": "One unstrained sheet on a slab of the contact, relaxed in r²SCAN+rVV10 by our DFT code, with 0.1 eV of Gaussian smearing, from a structure that the learned potential PET-MAD had chosen and relaxed. The Fermi level and the electrostatic potential are from r²SCAN+rVV10 single points in our DFT code. The work of separation is from r²SCAN+rVV10 single points on the whole and its two parts, in our DFT code. The free sheet's HSE06 band edges, from our DFT code, with spin–orbit shifts from HSE06 runs with and without the coupling in our DFT code, are placed by the electrostatic potential at the sheet's innermost atoms. The values are the cells' weighted mean. The check against measurements used spin–orbit shifts from r²SCAN+rVV10 in VASP, and wasn't repeated with the shifts that are used here.", "check_against_measurements": {"summary": "Against published spectra of 18 monolayers on clean conductors (such as those of Bruix et al.), hole barriers were 0.20 eV off (root mean square, and 0.64 at worst), and the change from one channel to another 0.13 eV off, while three monolayer transistors' electron barriers (Xing et al. and Liu et al.) were 0.16 to 0.63 eV under the calculated ones. The change from one contact to another is much less sure: in those spectra it was 0.23 eV off, no better than predicting no change (0.20), and in devices, mostly of thicker flakes that were calculated as one sheet, it was 0.34 eV off against 0.42, a gain that rests on one laboratory's series, with only 5 of 14 large calculated changes measured at half their size or more. One more measured contact gave no result, as its relaxation didn't settle. A later comparison, with one spectrum each of MoSSe, WSSe, PtTe₂, phosphorene, arsenene and PbI₂ (such as that of Sakano et al.), was worse: their hole barriers were 0.38 eV off (0.73 for phosphorene), and a change of channel 0.41 eV, against 0.73 for predicting none. Beyond those, only the dichalcogenides of Mo and W, PtSe₂, InSe and GaSe were compared. The other properties, the metallic compounds and most of the other contacts weren't.", "properties": {"electron barrier": {"bar": "missed, with an error of 0.23 eV in a change of contact in spectra, against 0.20 for predicting no change, though it met the bar in devices and, over all the spectra, for a change of channel", "least_change_taken_as_resolved": "0.45 eV"}, "hole barrier": {"bar": "missed, with an error of 0.23 eV in a change of contact in spectra, against 0.20 for predicting no change, though it met the bar in devices and, over all the spectra, for a change of channel", "least_change_taken_as_resolved": "0.45 eV"}}, "failed": {"a barrier's change between two contacts, against spectra": "an error in a change of 0.23 eV, against a bar of 0.40 and 0.20 for predicting no change, though it beat that against devices"}}, "limits": "This is an ideal, clean and static contact to an undoped sheet, unlike a metal that is evaporated straight onto one. The free sheet's edges are moved rigidly, which leaves out the contact's screening of the gap and the mixing of their states. Barriers read from transistors can be far lower. Only pure Fe, Co and Ni have spin, and no charge density wave is looked for, though a contact's free top layer can relax into one. The sheet can shift one thin slab's work function by up to about 0.3 eV.", "definitions": "The electron barrier is the sheet's conduction edge less the Fermi level, and the hole barrier the Fermi level less its valence edge. The spacing is between the two facing planes of atoms. The work of separation parts the two without letting either relax.", "free_sheet": {"structure": "1T", "lattice_A": [4.556, 4.556], "ionisation_energy_eV": 6.732, "electron_affinity_eV": 4.278}, "values": {"electron_barrier_eV": 0.59, "hole_barrier_eV": 1.864, "work_function_of_slab_underside_eV": 5.214, "vacuum_level_change_on_adding_sheet_eV": -0.355, "rigid_work_of_separation_J_per_m2": 0.246, "spacing_between_outer_planes_A": 3.384}, "cells": [{"contact_thickness": "9 planes", "contact_strains": [0.0101, 0.0101], "area_A2": 161.77, "weight": 0.5, "values": {"electron_barrier_eV": 0.596, "hole_barrier_eV": 1.858, "work_function_of_slab_underside_eV": 5.237, "vacuum_level_change_on_adding_sheet_eV": -0.372, "rigid_work_of_separation_J_per_m2": 0.247, "spacing_between_outer_planes_A": 3.367}, "largest_force_eV_per_A": 0.009, "structure_from_learned_potential": {"cell_A": [[13.667, 0.0, 0.0], [-6.834, 11.836, 0.0], [0.0, 0.0, 28.692]], "symbols": ["I", "Pb", "I", "I", "Pb", "I", "I", "Pb", "I", "I", "Pb", "I", "I", "Pb", "I", "I", "Pb", "I", "I", "Pb", "I", "I", "Pb", "I", "I", "Pb", "I", "Si", "Si", "Si", "Si", "Si", "Si", "Si", "Si", "Si", "Si", "Si", "Si", "Si", "Co", "Co", "Co", "Co", "Co", "Co", "Co", "Co", "Co", "Co", "Co", "Co", "Co", "Si", "Si", "Si", "Si", "Si", "Si", "Si", "Si", "Si", "Si", "Si", "Si", "Si", "Si", "Si", "Si", "Si", "Si", "Si", "Si", "Si", "Si", "Si", "Si", "Si", "Si", "Co", "Co", "Co", "Co", "Co", "Co", "Co", "Co", "Co", "Co", "Co", "Co", "Co", "Si", "Si", "Si", "Si", "Si", "Si", "Si", "Si", "Si", "Si", "Si", "Si", "Si", "Si", "Si", "Si", "Si", "Si", "Si", "Si", "Si", "Si", "Si", "Si", "Si", "Si", "Co", "Co", "Co", "Co", "Co", "Co", "Co", "Co", "Co", "Co", "Co", "Co", "Co", "Si", "Si", "Si", "Si", "Si", "Si", "Si", "Si", "Si", "Si", "Si", "Si", "Si"], "positions_A": [[11.109, 0.038, 21.69], [11.106, 2.67, 19.792], [13.391, 1.344, 17.894], [8.834, 3.982, 21.69], [8.826, 6.61, 19.8], [11.115, 5.3, 17.892], [6.558, 7.926, 21.692], [6.541, 10.564, 19.801], [8.828, 9.243, 17.91], [15.664, 0.032, 21.687], [15.663, 2.673, 19.801], [17.947, 1.36, 17.903], [13.386, 3.983, 21.689], [13.387, 6.607, 19.799], [15.671, 5.293, 17.908], [11.113, 7.932, 21.686], [11.11, 10.562, 19.803], [13.389, 9.236, 17.902], [20.218, 0.042, 21.688], [20.226, 2.676, 19.798], [22.493, 1.354, 17.89], [17.94, 3.98, 21.692], [17.94, 6.615, 19.801], [20.214, 5.311, 17.896], [15.665, 7.933, 21.692], [15.665, 10.56, 19.797], [17.93, 9.239, 17.901], [0.007, -0.007, 14.346], [3.684, 0.904, 14.348], [1.056, 3.639, 14.347], [-1.576, 6.374, 14.345], [-4.206, 9.102, 14.348], [7.356, 1.81, 14.345], [4.731, 4.544, 14.351], [2.105, 7.279, 14.352], [-0.525, 10.005, 14.349], [11.041, 2.726, 14.344], [8.408, 5.458, 14.346], [5.786, 8.188, 14.35], [3.158, 10.915, 14.347], [3.156, 3.026, 13.735], [6.835, 3.93, 13.737], [4.208, 6.666, 13.736], [1.58, 9.398, 13.739], [5.786, 0.289, 13.738], [10.509, 4.847, 13.733], [7.885, 7.579, 13.736], [5.264, 10.314, 13.737], [9.467, 1.203, 13.733], [0.522, 5.762, 13.739], [-2.107, 8.49, 13.737], [-4.727, 11.226, 13.738], [-0.524, 2.122, 13.733], [1.579, 1.513, 12.982], [5.257, 2.418, 12.982], [2.628, 5.155, 12.983], [0.001, 7.887, 12.982], [-2.627, 10.616, 12.983], [8.936, 3.329, 12.982], [6.309, 6.06, 12.982], [3.684, 8.794, 12.983], [1.054, 11.523, 12.983], [-1.051, 4.246, 12.982], [-3.68, 6.974, 12.982], [7.363, 9.705, 12.982], [11.569, 0.6, 12.982], [5.257, 10.319, 11.448], [-4.731, 11.229, 11.448], [-0.526, 2.124, 11.448], [10.513, 4.856, 11.448], [7.885, 7.587, 11.448], [5.782, 0.304, 11.448], [3.154, 3.035, 11.448], [0.526, 5.766, 11.448], [-2.103, 8.498, 11.448], [9.462, 1.214, 11.448], [6.834, 3.945, 11.448], [4.205, 6.677, 11.448], [1.577, 9.408, 11.448], [1.577, 1.518, 10.68], [5.257, 2.428, 10.68], [2.628, 5.159, 10.68], [0.0, 7.891, 10.68], [-2.628, 10.622, 10.68], [8.936, 3.338, 10.68], [6.308, 6.07, 10.68], [3.68, 8.801, 10.68], [1.051, 11.533, 10.68], [-1.051, 4.249, 10.68], [-3.68, 6.98, 10.68], [7.359, 9.712, 10.68], [11.564, 0.607, 10.68], [0.0, 0.0, 9.91], [3.68, 0.91, 9.91], [1.051, 3.642, 9.91], [-1.577, 6.373, 9.91], [-4.205, 9.105, 9.91], [7.359, 1.821, 9.91], [4.731, 4.552, 9.91], [2.103, 7.284, 9.91], [-0.526, 10.015, 9.91], [11.039, 2.731, 9.91], [8.411, 5.463, 9.91], [5.782, 8.194, 9.91], [3.154, 10.926, 9.91], [3.68, 8.801, 8.367], [7.359, 9.712, 8.367], [11.564, 0.607, 8.367], [8.936, 3.338, 8.367], [6.308, 6.07, 8.367], [-2.628, 10.622, 8.367], [1.577, 1.518, 8.367], [-1.051, 4.249, 8.367], [-3.68, 6.98, 8.367], [1.051, 11.533, 8.367], [5.257, 2.428, 8.367], [2.628, 5.159, 8.367], [0.0, 7.891, 8.367], [0.0, 0.0, 7.608], [3.68, 0.91, 7.608], [1.051, 3.642, 7.608], [-1.577, 6.373, 7.608], [-4.205, 9.105, 7.608], [7.359, 1.821, 7.608], [4.731, 4.552, 7.608], [2.103, 7.284, 7.608], [-0.526, 10.015, 7.608], [11.039, 2.731, 7.608], [8.411, 5.463, 7.608], [5.782, 8.194, 7.608], [3.154, 10.926, 7.608], [5.257, 10.319, 7.0], [-4.731, 11.229, 7.0], [-0.526, 2.124, 7.0], [10.513, 4.856, 7.0], [7.885, 7.587, 7.0], [5.782, 0.304, 7.0], [3.154, 3.035, 7.0], [0.526, 5.766, 7.0], [-2.103, 8.498, 7.0], [9.462, 1.214, 7.0], [6.834, 3.945, 7.0], [4.205, 6.677, 7.0], [1.577, 9.408, 7.0]]}, "structure_after_dft": {"cell_A": [[13.667, 0.0, 0.0], [-6.834, 11.836, 0.0], [0.0, 0.0, 28.692]], "symbols": ["I", "Pb", "I", "I", "Pb", "I", "I", "Pb", "I", "I", "Pb", "I", "I", "Pb", "I", "I", "Pb", "I", "I", "Pb", "I", "I", "Pb", "I", "I", "Pb", "I", "Si", "Si", "Si", "Si", "Si", "Si", "Si", "Si", "Si", "Si", "Si", "Si", "Si", "Co", "Co", "Co", "Co", "Co", "Co", "Co", "Co", "Co", "Co", "Co", "Co", "Co", "Si", "Si", "Si", "Si", "Si", "Si", "Si", "Si", "Si", "Si", "Si", "Si", "Si", "Si", "Si", "Si", "Si", "Si", "Si", "Si", "Si", "Si", "Si", "Si", "Si", "Si", "Co", "Co", "Co", "Co", "Co", "Co", "Co", "Co", "Co", "Co", "Co", "Co", "Co", "Si", "Si", "Si", "Si", "Si", "Si", "Si", "Si", "Si", "Si", "Si", "Si", "Si", "Si", "Si", "Si", "Si", "Si", "Si", "Si", "Si", "Si", "Si", "Si", "Si", "Si", "Co", "Co", "Co", "Co", "Co", "Co", "Co", "Co", "Co", "Co", "Co", "Co", "Co", "Si", "Si", "Si", "Si", "Si", "Si", "Si", "Si", "Si", "Si", "Si", "Si", "Si"], "positions_A": [[11.104, 0.033, 21.531], [11.109, 2.667, 19.641], [13.384, 1.354, 17.746], [8.834, 3.993, 21.531], [8.828, 6.621, 19.638], [11.116, 5.292, 17.748], [6.572, 7.936, 21.54], [6.533, 10.557, 19.634], [8.809, 9.243, 17.729], [15.666, 0.016, 21.507], [15.674, 2.67, 19.642], [17.955, 1.378, 17.734], [13.391, 3.976, 21.534], [13.399, 6.597, 19.641], [15.695, 5.294, 17.758], [11.123, 7.945, 21.51], [11.11, 10.559, 19.618], [13.4, 9.219, 17.737], [20.196, 0.047, 21.512], [20.227, 2.688, 19.639], [22.497, 1.357, 17.749], [17.938, 3.969, 21.545], [17.94, 6.616, 19.666], [20.208, 5.33, 17.758], [15.651, 7.94, 21.548], [15.657, 10.552, 19.643], [17.915, 9.222, 17.757], [0.008, -0.01, 14.373], [3.679, 0.908, 14.371], [1.059, 3.647, 14.383], [-1.573, 6.385, 14.375], [-4.205, 9.107, 14.37], [7.345, 1.818, 14.374], [4.724, 4.554, 14.396], [2.106, 7.285, 14.398], [-0.53, 10.013, 14.372], [11.039, 2.731, 14.37], [8.401, 5.468, 14.38], [5.782, 8.188, 14.394], [3.154, 10.914, 14.381], [3.153, 3.034, 13.744], [6.83, 3.938, 13.743], [4.205, 6.676, 13.752], [1.577, 9.407, 13.743], [5.783, 0.296, 13.74], [10.507, 4.856, 13.733], [7.883, 7.587, 13.742], [5.263, 10.32, 13.743], [9.464, 1.21, 13.733], [0.52, 5.771, 13.745], [-2.11, 8.499, 13.741], [-4.728, 11.232, 13.741], [-0.524, 2.128, 13.734], [1.576, 1.522, 13.011], [5.251, 2.427, 13.01], [2.626, 5.164, 13.011], [0.002, 7.894, 13.01], [-2.629, 10.622, 13.005], [8.931, 3.335, 13.017], [6.302, 6.065, 13.012], [3.685, 8.798, 13.012], [1.055, 11.53, 13.012], [-1.052, 4.255, 13.017], [-3.684, 6.978, 13.011], [7.36, 9.708, 13.01], [11.569, 0.604, 13.017], [5.257, 10.319, 11.459], [-4.731, 11.229, 11.459], [-0.526, 2.124, 11.459], [10.513, 4.856, 11.459], [7.885, 7.587, 11.459], [5.782, 0.304, 11.459], [3.154, 3.035, 11.459], [0.526, 5.766, 11.459], [-2.103, 8.498, 11.459], [9.462, 1.214, 11.459], [6.834, 3.945, 11.459], [4.205, 6.677, 11.459], [1.577, 9.408, 11.459], [1.577, 1.518, 10.716], [5.257, 2.428, 10.716], [2.628, 5.159, 10.716], [0.0, 7.891, 10.716], [-2.628, 10.622, 10.716], [8.936, 3.338, 10.716], [6.308, 6.07, 10.716], [3.68, 8.801, 10.716], [1.051, 11.533, 10.716], [-1.051, 4.249, 10.716], [-3.68, 6.98, 10.716], [7.359, 9.712, 10.716], [11.564, 0.607, 10.716], [0.0, 0.0, 9.968], [3.68, 0.91, 9.968], [1.051, 3.642, 9.968], [-1.577, 6.373, 9.968], [-4.205, 9.105, 9.968], [7.359, 1.821, 9.968], [4.731, 4.552, 9.968], [2.103, 7.284, 9.968], [-0.526, 10.015, 9.968], [11.039, 2.731, 9.968], [8.411, 5.463, 9.968], [5.782, 8.194, 9.968], [3.154, 10.926, 9.968], [3.68, 8.801, 8.42], [7.359, 9.712, 8.42], [11.564, 0.607, 8.42], [8.936, 3.338, 8.42], [6.308, 6.07, 8.42], [-2.628, 10.622, 8.42], [1.577, 1.518, 8.42], [-1.051, 4.249, 8.42], [-3.68, 6.98, 8.42], [1.051, 11.533, 8.42], [5.257, 2.428, 8.42], [2.628, 5.159, 8.42], [0.0, 7.891, 8.42], [0.0, 0.0, 7.685], [3.68, 0.91, 7.685], [1.051, 3.642, 7.685], [-1.577, 6.373, 7.685], [-4.205, 9.105, 7.685], [7.359, 1.821, 7.685], [4.731, 4.552, 7.685], [2.103, 7.284, 7.685], [-0.526, 10.015, 7.685], [11.039, 2.731, 7.685], [8.411, 5.463, 7.685], [5.782, 8.194, 7.685], [3.154, 10.926, 7.685], [5.257, 10.319, 7.043], [-4.731, 11.229, 7.043], [-0.526, 2.124, 7.043], [10.513, 4.856, 7.043], [7.885, 7.587, 7.043], [5.782, 0.304, 7.043], [3.154, 3.035, 7.043], [0.526, 5.766, 7.043], [-2.103, 8.498, 7.043], [9.462, 1.214, 7.043], [6.834, 3.945, 7.043], [4.205, 6.677, 7.043], [1.577, 9.408, 7.043]]}}, {"contact_thickness": "12 planes", "contact_strains": [0.0101, 0.0101], "area_A2": 161.77, "weight": 0.5, "values": {"electron_barrier_eV": 0.585, "hole_barrier_eV": 1.869, "work_function_of_slab_underside_eV": 5.192, "vacuum_level_change_on_adding_sheet_eV": -0.338, "rigid_work_of_separation_J_per_m2": 0.245, "spacing_between_outer_planes_A": 3.402}, "largest_force_eV_per_A": 0.018, "structure_from_learned_potential": {"cell_A": [[13.667, 0.0, 0.0], [-6.834, 11.836, 0.0], [0.0, 0.0, 31.74]], "symbols": ["I", "Pb", "I", "I", "Pb", "I", "I", "Pb", "I", "I", "Pb", "I", "I", "Pb", "I", "I", "Pb", "I", "I", "Pb", "I", "I", "Pb", "I", "I", "Pb", "I", "Si", "Si", "Si", "Si", "Si", "Si", "Si", "Si", "Si", "Si", "Si", "Si", "Si", "Co", "Co", "Co", "Co", "Co", "Co", "Co", "Co", "Co", "Co", "Co", "Co", "Co", "Si", "Si", "Si", "Si", "Si", "Si", "Si", "Si", "Si", "Si", "Si", "Si", "Si", "Si", "Si", "Si", "Si", "Si", "Si", "Si", "Si", "Si", "Si", "Si", "Si", "Si", "Co", "Co", "Co", "Co", "Co", "Co", "Co", "Co", "Co", "Co", "Co", "Co", "Co", "Si", "Si", "Si", "Si", "Si", "Si", "Si", "Si", "Si", "Si", "Si", "Si", "Si", "Si", "Si", "Si", "Si", "Si", "Si", "Si", "Si", "Si", "Si", "Si", "Si", "Si", "Co", "Co", "Co", "Co", "Co", "Co", "Co", "Co", "Co", "Co", "Co", "Co", "Co", "Si", "Si", "Si", "Si", "Si", "Si", "Si", "Si", "Si", "Si", "Si", "Si", "Si", "Si", "Si", "Si", "Si", "Si", "Si", "Si", "Si", "Si", "Si", "Si", "Si", "Si", "Co", "Co", "Co", "Co", "Co", "Co", "Co", "Co", "Co", "Co", "Co", "Co", "Co", "Si", "Si", "Si", "Si", "Si", "Si", "Si", "Si", "Si", "Si", "Si", "Si", "Si"], "positions_A": [[6.738, 4.597, 24.734], [6.737, 7.239, 22.848], [9.02, 5.925, 20.952], [4.46, 8.549, 24.737], [4.46, 11.172, 22.848], [6.745, 9.857, 20.956], [2.185, 12.497, 24.733], [2.183, 15.127, 22.851], [4.462, 13.8, 20.952], [11.29, 4.605, 24.734], [11.297, 7.241, 22.848], [13.566, 5.919, 20.943], [9.012, 8.546, 24.74], [9.012, 11.18, 22.849], [11.288, 9.875, 20.947], [6.738, 12.498, 24.739], [6.738, 15.124, 22.845], [9.003, 13.802, 20.949], [15.849, 4.603, 24.738], [15.845, 7.235, 22.843], [18.13, 5.91, 20.946], [13.572, 8.548, 24.738], [13.565, 11.176, 22.849], [15.855, 9.865, 20.945], [11.297, 12.491, 24.74], [11.281, 15.129, 22.85], [13.566, 13.809, 20.961], [0.002, -0.004, 17.393], [3.683, 0.903, 17.391], [1.054, 3.632, 17.387], [-1.581, 6.362, 17.386], [-4.207, 9.096, 17.392], [7.358, 1.817, 17.387], [4.737, 4.545, 17.386], [2.104, 7.278, 17.384], [-0.529, 10.01, 17.386], [11.038, 2.722, 17.388], [8.413, 5.457, 17.388], [5.786, 8.191, 17.388], [3.153, 10.926, 17.385], [3.16, 3.029, 16.777], [6.836, 3.941, 16.777], [4.206, 6.674, 16.774], [1.572, 9.399, 16.773], [5.782, 0.295, 16.776], [10.516, 4.842, 16.777], [7.886, 7.578, 16.776], [5.252, 10.314, 16.779], [9.457, 1.206, 16.777], [0.529, 5.755, 16.773], [-2.103, 8.482, 16.778], [-4.729, 11.218, 16.778], [-0.523, 2.115, 16.779], [1.581, 1.51, 16.026], [5.26, 2.421, 16.026], [2.632, 5.153, 16.025], [-0.002, 7.881, 16.025], [-2.629, 10.611, 16.026], [8.936, 3.332, 16.026], [6.308, 6.065, 16.025], [3.679, 8.798, 16.025], [1.05, 11.526, 16.025], [-1.049, 4.24, 16.026], [-3.681, 6.971, 16.025], [7.358, 9.708, 16.026], [11.565, 0.603, 16.026], [5.257, 10.319, 14.489], [-4.731, 11.229, 14.489], [-0.526, 2.124, 14.489], [10.513, 4.856, 14.489], [7.885, 7.587, 14.489], [5.782, 0.304, 14.489], [3.154, 3.035, 14.489], [0.526, 5.766, 14.489], [-2.103, 8.498, 14.489], [9.462, 1.214, 14.489], [6.834, 3.945, 14.489], [4.205, 6.677, 14.489], [1.577, 9.408, 14.489], [1.577, 1.518, 13.728], [5.257, 2.428, 13.728], [2.628, 5.159, 13.728], [0.0, 7.891, 13.728], [-2.628, 10.622, 13.728], [8.936, 3.338, 13.728], [6.308, 6.07, 13.728], [3.68, 8.801, 13.728], [1.051, 11.533, 13.728], [-1.051, 4.249, 13.728], [-3.68, 6.98, 13.728], [7.359, 9.712, 13.728], [11.564, 0.607, 13.728], [0.0, 0.0, 12.976], [3.68, 0.91, 12.976], [1.051, 3.642, 12.976], [-1.577, 6.373, 12.976], [-4.205, 9.105, 12.976], [7.359, 1.821, 12.976], [4.731, 4.552, 12.976], [2.103, 7.284, 12.976], [-0.526, 10.015, 12.976], [11.039, 2.731, 12.976], [8.411, 5.463, 12.976], [5.782, 8.194, 12.976], [3.154, 10.926, 12.976], [3.68, 8.801, 11.424], [7.359, 9.712, 11.424], [11.564, 0.607, 11.424], [8.936, 3.338, 11.424], [6.308, 6.07, 11.424], [-2.628, 10.622, 11.424], [1.577, 1.518, 11.424], [-1.051, 4.249, 11.424], [-3.68, 6.98, 11.424], [1.051, 11.533, 11.424], [5.257, 2.428, 11.424], [2.628, 5.159, 11.424], [0.0, 7.891, 11.424], [0.0, 0.0, 10.671], [3.68, 0.91, 10.671], [1.051, 3.642, 10.671], [-1.577, 6.373, 10.671], [-4.205, 9.105, 10.671], [7.359, 1.821, 10.671], [4.731, 4.552, 10.671], [2.103, 7.284, 10.671], [-0.526, 10.015, 10.671], [11.039, 2.731, 10.671], [8.411, 5.463, 10.671], [5.782, 8.194, 10.671], [3.154, 10.926, 10.671], [5.257, 10.319, 9.908], [-4.731, 11.229, 9.908], [-0.526, 2.124, 9.908], [10.513, 4.856, 9.908], [7.885, 7.587, 9.908], [5.782, 0.304, 9.908], [3.154, 3.035, 9.908], [0.526, 5.766, 9.908], [-2.103, 8.498, 9.908], [9.462, 1.214, 9.908], [6.834, 3.945, 9.908], [4.205, 6.677, 9.908], [1.577, 9.408, 9.908], [2.103, 7.284, 8.364], [5.782, 8.194, 8.364], [3.154, 10.926, 8.364], [7.359, 1.821, 8.364], [4.731, 4.552, 8.364], [-4.205, 9.105, 8.364], [-6.834, 11.836, 8.364], [11.039, 2.731, 8.364], [8.411, 5.463, 8.364], [-0.526, 10.015, 8.364], [3.68, 0.91, 8.364], [1.051, 3.642, 8.364], [-1.577, 6.373, 8.364], [5.257, 10.319, 7.608], [-4.731, 11.229, 7.608], [-0.526, 2.124, 7.608], [10.513, 4.856, 7.608], [7.885, 7.587, 7.608], [5.782, 0.304, 7.608], [3.154, 3.035, 7.608], [0.526, 5.766, 7.608], [-2.103, 8.498, 7.608], [9.462, 1.214, 7.608], [6.834, 3.945, 7.608], [4.205, 6.677, 7.608], [1.577, 9.408, 7.608], [3.68, 8.801, 7.0], [7.359, 9.712, 7.0], [11.564, 0.607, 7.0], [8.936, 3.338, 7.0], [6.308, 6.07, 7.0], [-2.628, 10.622, 7.0], [1.577, 1.518, 7.0], [-1.051, 4.249, 7.0], [-3.68, 6.98, 7.0], [1.051, 11.533, 7.0], [5.257, 2.428, 7.0], [2.628, 5.159, 7.0], [0.0, 7.891, 7.0]]}, "structure_after_dft": {"cell_A": [[13.667, 0.0, 0.0], [-6.834, 11.836, 0.0], [0.0, 0.0, 31.74]], "symbols": ["I", "Pb", "I", "I", "Pb", "I", "I", "Pb", "I", "I", "Pb", "I", "I", "Pb", "I", "I", "Pb", "I", "I", "Pb", "I", "I", "Pb", "I", "I", "Pb", "I", "Si", "Si", "Si", "Si", "Si", "Si", "Si", "Si", "Si", "Si", "Si", "Si", "Si", "Co", "Co", "Co", "Co", "Co", "Co", "Co", "Co", "Co", "Co", "Co", "Co", "Co", "Si", "Si", "Si", "Si", "Si", "Si", "Si", "Si", "Si", "Si", "Si", "Si", "Si", "Si", "Si", "Si", "Si", "Si", "Si", "Si", "Si", "Si", "Si", "Si", "Si", "Si", "Co", "Co", "Co", "Co", "Co", "Co", "Co", "Co", "Co", "Co", "Co", "Co", "Co", "Si", "Si", "Si", "Si", "Si", "Si", "Si", "Si", "Si", "Si", "Si", "Si", "Si", "Si", "Si", "Si", "Si", "Si", "Si", "Si", "Si", "Si", "Si", "Si", "Si", "Si", "Co", "Co", "Co", "Co", "Co", "Co", "Co", "Co", "Co", "Co", "Co", "Co", "Co", "Si", "Si", "Si", "Si", "Si", "Si", "Si", "Si", "Si", "Si", "Si", "Si", "Si", "Si", "Si", "Si", "Si", "Si", "Si", "Si", "Si", "Si", "Si", "Si", "Si", "Si", "Co", "Co", "Co", "Co", "Co", "Co", "Co", "Co", "Co", "Co", "Co", "Co", "Co", "Si", "Si", "Si", "Si", "Si", "Si", "Si", "Si", "Si", "Si", "Si", "Si", "Si"], "positions_A": [[6.741, 4.586, 24.546], [6.746, 7.235, 22.677], [9.027, 5.944, 20.773], [4.464, 8.543, 24.57], [4.468, 11.164, 22.678], [6.756, 9.859, 20.79], [2.191, 12.511, 24.547], [2.182, 15.126, 22.654], [4.471, 13.786, 20.774], [11.271, 4.61, 24.55], [11.3, 7.251, 22.677], [13.57, 5.924, 20.788], [9.011, 8.543, 24.575], [9.012, 11.183, 22.689], [11.284, 9.887, 20.79], [6.729, 12.504, 24.576], [6.729, 15.119, 22.677], [8.994, 13.798, 20.79], [15.842, 4.6, 24.568], [15.849, 7.234, 22.68], [18.123, 5.921, 20.786], [13.573, 8.56, 24.567], [13.567, 11.187, 22.673], [15.855, 9.858, 20.786], [11.304, 12.497, 24.57], [11.275, 15.127, 22.674], [13.547, 13.811, 20.77], [0.002, 0.003, 17.392], [3.682, 0.906, 17.39], [1.051, 3.635, 17.381], [-1.588, 6.371, 17.377], [-4.21, 9.105, 17.391], [7.362, 1.823, 17.378], [4.739, 4.544, 17.377], [2.104, 7.284, 17.374], [-0.53, 10.02, 17.381], [11.035, 2.733, 17.378], [8.409, 5.459, 17.378], [5.787, 8.196, 17.383], [3.157, 10.936, 17.378], [3.159, 3.036, 16.755], [6.836, 3.947, 16.754], [4.206, 6.679, 16.75], [1.574, 9.409, 16.75], [5.783, 0.304, 16.755], [10.513, 4.852, 16.754], [7.884, 7.586, 16.756], [5.254, 10.322, 16.756], [9.459, 1.215, 16.754], [0.527, 5.764, 16.75], [-2.104, 8.494, 16.755], [-4.73, 11.229, 16.759], [-0.526, 2.125, 16.755], [1.58, 1.516, 16.033], [5.259, 2.425, 16.029], [2.631, 5.158, 16.033], [-0.003, 7.889, 16.033], [-2.63, 10.619, 16.032], [8.936, 3.338, 16.025], [6.308, 6.071, 16.029], [3.679, 8.805, 16.033], [1.05, 11.532, 16.029], [-1.05, 4.248, 16.03], [-3.683, 6.979, 16.03], [7.358, 9.714, 16.033], [11.566, 0.61, 16.03], [5.257, 10.319, 14.482], [-4.731, 11.229, 14.482], [-0.526, 2.124, 14.482], [10.513, 4.856, 14.482], [7.885, 7.587, 14.482], [5.782, 0.304, 14.482], [3.154, 3.035, 14.482], [0.526, 5.766, 14.482], [-2.103, 8.498, 14.482], [9.462, 1.214, 14.482], [6.834, 3.945, 14.482], [4.205, 6.677, 14.482], [1.577, 9.408, 14.482], [1.577, 1.518, 13.73], [5.257, 2.428, 13.73], [2.628, 5.159, 13.73], [0.0, 7.891, 13.73], [-2.628, 10.622, 13.73], [8.936, 3.338, 13.73], [6.308, 6.07, 13.73], [3.68, 8.801, 13.73], [1.051, 11.533, 13.73], [-1.051, 4.249, 13.73], [-3.68, 6.98, 13.73], [7.359, 9.712, 13.73], [11.564, 0.607, 13.73], [0.0, 0.0, 13.024], [3.68, 0.91, 13.024], [1.051, 3.642, 13.024], [-1.577, 6.373, 13.024], [-4.205, 9.105, 13.024], [7.359, 1.821, 13.024], [4.731, 4.552, 13.024], [2.103, 7.284, 13.024], [-0.526, 10.015, 13.024], [11.039, 2.731, 13.024], [8.411, 5.463, 13.024], [5.782, 8.194, 13.024], [3.154, 10.926, 13.024], [3.68, 8.801, 11.429], [7.359, 9.712, 11.429], [11.564, 0.607, 11.429], [8.936, 3.338, 11.429], [6.308, 6.07, 11.429], [-2.628, 10.622, 11.429], [1.577, 1.518, 11.429], [-1.051, 4.249, 11.429], [-3.68, 6.98, 11.429], [1.051, 11.533, 11.429], [5.257, 2.428, 11.429], [2.628, 5.159, 11.429], [0.0, 7.891, 11.429], [0.0, 0.0, 10.724], [3.68, 0.91, 10.724], [1.051, 3.642, 10.724], [-1.577, 6.373, 10.724], [-4.205, 9.105, 10.724], [7.359, 1.821, 10.724], [4.731, 4.552, 10.724], [2.103, 7.284, 10.724], [-0.526, 10.015, 10.724], [11.039, 2.731, 10.724], [8.411, 5.463, 10.724], [5.782, 8.194, 10.724], [3.154, 10.926, 10.724], [5.257, 10.319, 9.968], [-4.731, 11.229, 9.968], [-0.526, 2.124, 9.968], [10.513, 4.856, 9.968], [7.885, 7.587, 9.968], [5.782, 0.304, 9.968], [3.154, 3.035, 9.968], [0.526, 5.766, 9.968], [-2.103, 8.498, 9.968], [9.462, 1.214, 9.968], [6.834, 3.945, 9.968], [4.205, 6.677, 9.968], [1.577, 9.408, 9.968], [2.103, 7.284, 8.423], [5.782, 8.194, 8.423], [3.154, 10.926, 8.423], [7.359, 1.821, 8.423], [4.731, 4.552, 8.423], [-4.205, 9.105, 8.423], [-6.834, 11.836, 8.423], [11.039, 2.731, 8.423], [8.411, 5.463, 8.423], [-0.526, 10.015, 8.423], [3.68, 0.91, 8.423], [1.051, 3.642, 8.423], [-1.577, 6.373, 8.423], [5.257, 10.319, 7.694], [-4.731, 11.229, 7.694], [-0.526, 2.124, 7.694], [10.513, 4.856, 7.694], [7.885, 7.587, 7.694], [5.782, 0.304, 7.694], [3.154, 3.035, 7.694], [0.526, 5.766, 7.694], [-2.103, 8.498, 7.694], [9.462, 1.214, 7.694], [6.834, 3.945, 7.694], [4.205, 6.677, 7.694], [1.577, 9.408, 7.694], [3.68, 8.801, 7.066], [7.359, 9.712, 7.066], [11.564, 0.607, 7.066], [8.936, 3.338, 7.066], [6.308, 6.07, 7.066], [-2.628, 10.622, 7.066], [1.577, 1.518, 7.066], [-1.051, 4.249, 7.066], [-3.68, 6.98, 7.066], [1.051, 11.533, 7.066], [5.257, 2.428, 7.066], [2.628, 5.159, 7.066], [0.0, 7.891, 7.066]]}}], "run_times": ["starting structure from the learned potential PET-MAD, 2 runs (144 to 183 atoms): 61 to 89 s each on 16 vCPUs (AMD EPYC).", "r²SCAN+rVV10 relaxation in our DFT code, 2 runs (144 to 183 atoms): 693 to 1,009 s each on 60 vCPUs (AMD EPYC).", "r²SCAN+rVV10 single point in our DFT code, 2 runs (144 to 183 atoms): 227 to 291 s each on 60 vCPUs (AMD EPYC).", "r²SCAN+rVV10 single points on the whole and its two parts in our DFT code, 2 runs (144 to 183 atoms): 452 to 547 s each on 60 vCPUs (Intel Xeon).", "HSE06 run on the free sheet of PbI₂ for its spin–orbit shifts, without the coupling, started from r²SCAN, in our DFT code (3 atoms): 760 s on 16 vCPUs (Intel Xeon).", "HSE06 run on the free sheet of PbI₂ for its spin–orbit shifts, with the coupling, started from r²SCAN, in our DFT code (3 atoms): 3,174 s on 16 vCPUs (Intel Xeon)."]}